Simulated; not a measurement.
{"formula": "CdBeS2", "space_group": "Pmc2_1", "property": "second-order optical susceptibility", "method": {"name": "r²SCAN perturbation theory to third order, for the electrons at low frequency with the ions held", "program": "The DFT code, with our own scripts for the figures over directions", "known_error": "In our tests on 17 crystals with gaps over 1.5 eV in r²SCAN, a main entry was typically 15% from the one measured with infrared light and at worst 3 times it, in NaNO₂, and small entries were far rougher."}, "notes": ["The response has local fields but no excitons, and keeps r²SCAN's own gap, which is about 2.7 eV on its k-mesh, though a mesh can miss the band edges.", "d is half of χ⁽²⁾, in Voigt's notation with x, y and z along a, b and c. Symmetry, and Kleinman's at low frequency, gives the entries that aren't listed, and all change sign in the inverted crystal.", "A powder's d is Kurtz and Perry's root mean square over orientations, which ignores phase matching. The largest d is a size, without its sign.", "Miller's ratio is the powder's d over the cube of the mean linear susceptibility.", "The remaining notes are on the crystal's structure and ground state.", "The gap in r²SCAN is typically 20 to 30% too narrow, by our tests."], "structure": {"cell": {"a": 3.695, "b": 6.698, "c": 6.224}, "sites": [["Cd", "2a", 0, 0.1755, 0], ["Be", "2b", 0.5, 0.3453, 0.4942], ["S", "2a", 0, 0.193, 0.4058], ["S", "2b", 0.5, 0.3787, 0.8335]], "relaxed_in": "r²SCAN", "starting_structure": "a calculated one from the Alexandria database"}, "values": {"powder_d_pm_per_V": 5.99, "largest_d_with_pump_and_harmonic_polarised_alike_pm_per_V": 12.2, "light_polarised_for_that_d": "along c", "d_pm_per_V": {"d33": 12.2, "d32": -6.77, "d31": -1.39}, "refractive_indices_for_light_polarised": {"along a": 2.254, "along b": 2.338, "along c": 2.323}, "miller_ratio_pm_per_V": 0.075}, "ground_state": {"method": "r²SCAN", "program": "dft", "energy_above_hull_meV_per_atom": 63, "magnetic_order": "none"}, "run_times": {"this_property": ["r²SCAN DFPT Raman tensors and χ⁽²⁾ with their ground state (8 atoms, 96 k-points, 270-point k-mesh for the density and further k-points of its own for the field's response): 1.8 min on 16 vCPUs (Intel Xeon)."]}}